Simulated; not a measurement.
{"material": "amorphous DyInO₃ on Si", "family": "amorphous insulators on silicon, germanium and other cubic channels", "design": {"channel": "Si", "host": "In", "guest": "Dy", "share": 0.5, "nitrogen": 0}, "what": "one cell of amorphous DyInO₃", "formula": "Dy21In21O63", "method": "Quenched from the melt with the learned potential PET-MAD, which also gave the vibrations, and relaxed with its cell in r²SCAN (our DFT code). The gap with vibrations is from one snapshot, so its difference from the gap at rest is noisy. A gap is at Γ. It passes over one filled level for every 20 anions, and up to as many empty ones that are spread over fewer than ten atoms. The optical permittivity is from r²SCAN in VASP.", "check_against_measurements": {"summary": "This method failed its check, against internal photoemission from one group on 12 channels and photoemission from seven groups on silicon. Between channels, a change in the insulator's conduction edge over the channel's valence edge was 0.68 eV off (root mean square), where 0.5 was allowed and predicting no change gives 0.70. A change of insulator was 0.69 eV off for electrons, against 0.64, and 0.87 for holes, against 0.92. Without silica, both were about twice as far off as predicting no change. Against internal photoemission, the conduction edges of insulators other than silica lay 0.5 eV too low on silicon, on average, and 0.5 eV too high on germanium. Barriers for holes were 0.7 eV too high on average, and Al₂O₃'s and HfO₂'s on silicon 0.9 to 2.3 eV too high. Nine of the alloy channels weren't compared, SiGe among them. The channel's gap, which the barrier for electrons subtracts, is unchecked, as are the density, the permittivity and the bonds.", "properties": {}}, "known_limit": "Where our DFT code holds a lanthanide's 4f shell in the core, it uses pslibrary's PAW files with an added f projector. That projector was set by agreement with VASP, so a repeat in VASP isn't wholly independent.", "caveats": ["The learned potential treated Dy as Y. DFT has Dy with its 4f shell in the core, so the edges leave out any 4f levels.", "By our own rule, a cell is partly crystallised if its cations' strongest Bragg peak is over half a perfect crystal's. Glassy ones have 0.15 to 0.4 of it, and some lie between.", "The hybrid's gaps of these glasses can miss those of real films by about 2 eV either way. Silica's is 9.9 eV against a measured 8.9 (Afanas'ev and Stesmans, 2000)."], "quench_ps": 13.8, "partly_crystallised": false, "density_g_cm3": 7.489, "optical_permittivity_zz": 4.079, "gap_ev": {"r2scan": 2.377, "hse06": 3.334, "dielectric_dependent_pbe0": 4.018, "dielectric_dependent_pbe0_with_vibrations": 3.837}, "cations": {"Dy": {"anions_around": 6.095, "median_bond_angstrom": 2.281}, "In": {"anions_around": 5.238, "median_bond_angstrom": 2.155}}, "largest_force_left_ev_angstrom": 0.037, "structure_from_learned_potential": {"lattice_angstrom": [[11.514, 0.0, 0.0], [0.0, 11.514, 0.0], [0.0, 0.0, 11.514]], "sites_fractional": [["O", 0.3116, 0.7367, 0.5631], ["In", 0.1447, 0.7278, 0.6276], ["O", 0.6406, 0.8752, 0.9752], ["O", 0.4255, 0.9328, 0.4742], ["O", 0.3353, 0.0598, 0.9183], ["O", 0.8792, 0.7751, 0.0002], ["Dy", 0.3753, 0.9096, 0.6524], ["Dy", 0.8994, 0.9726, 0.4556], ["In", 0.0309, 0.8572, 0.0811], ["Dy", 0.8147, 0.6746, 0.1524], ["Dy", 0.6532, 0.4538, 0.1011], ["Dy", 0.5184, 0.0064, 0.9096], ["Dy", 0.2494, 0.1905, 0.8188], ["O", 0.9524, 0.4207, 0.2717], ["O", 0.7689, 0.0927, 0.8332], ["O", 0.288, 0.4035, 0.3961], ["Dy", 0.6534, 0.7033, 0.8557], ["O", 0.6735, 0.3678, 0.9217], ["O", 0.6046, 0.5474, 0.7618], ["In", 0.7408, 0.2034, 0.9895], ["O", 0.7734, 0.3445, 0.4319], ["O", 0.717, 0.2734, 0.1688], ["In", 0.0009, 0.6799, 0.8835], ["Dy", 0.6223, 0.2677, 0.5141], ["O", 0.5023, 0.6859, 0.4215], ["O", 0.0368, 0.2048, 0.2271], ["O", 0.2276, 0.8393, 0.762], ["O", 0.7514, 0.8724, 0.5136], ["O", 0.053, 0.1442, 0.8046], ["In", 0.9963, 0.4268, 0.0914], ["In", 0.3547, 0.374, 0.5641], ["Dy", 0.0251, 0.4254, 0.6112], ["O", 0.5657, 0.1607, 0.0055], ["In", 0.8598, 0.2585, 0.2939], ["O", 0.8243, 0.0491, 0.0692], ["O", 0.0407, 0.5042, 0.9275], ["O", 0.6648, 0.5483, 0.2736], ["O", 0.7535, 0.8442, 0.756], ["Dy", 0.3987, 0.069, 0.3559], ["O", 0.4796, 0.39, 0.1644], ["In", 0.0234, 0.7275, 0.3515], ["O", 0.2015, 0.3177, 0.6651], ["In", 0.684, 0.9785, 0.6567], ["In", 0.126, 0.3493, 0.3257], ["O", 0.0125, 0.8045, 0.5158], ["In", 0.8113, 0.9291, 0.9178], ["O", 0.1641, 0.2591, 0.98], ["Dy", 0.3419, 0.7801, 0.3777], ["O", 0.6907, 0.8195, 0.2324], ["O", 0.5143, 0.4487, 0.497], ["Dy", 0.0198, 0.1416, 0.0032], ["O", 0.8919, 0.3438, 0.7148], ["O", 0.8104, 0.0868, 0.3338], ["In", 0.7186, 0.9992, 0.2066], ["O", 0.0402, 0.2902, 0.4771], ["O", 0.3741, 0.4972, 0.7016], ["O", 0.9939, 0.9601, 0.9232], ["O", 0.117, 0.5698, 0.7078], ["O", 0.004, 0.7931, 0.7399], ["O", 0.9936, 0.0499, 0.6026], ["Dy", 0.4706, 0.5117, 0.3239], ["O", 0.1908, 0.6768, 0.3306], ["O", 0.7529, 0.1269, 0.5848], ["O", 0.9056, 0.2932, 0.9899], ["O", 0.3493, 0.1663, 0.1729], ["O", 0.5242, 0.0064, 0.7221], ["Dy", 0.8423, 0.445, 0.8675], ["In", 0.3138, 0.0031, 0.0889], ["Dy", 0.8565, 0.7161, 0.6259], ["In", 0.5393, 0.2072, 0.1843], ["O", 0.3967, 0.6684, 0.2101], ["O", 0.6307, 0.6407, 0.0385], ["Dy", 0.3097, 0.3272, 0.0785], ["In", 0.887, 0.1655, 0.7102], ["O", 0.3089, 0.5843, 0.9617], ["Dy", 0.2284, 0.4771, 0.8315], ["O", 0.9993, 0.9131, 0.2914], ["Dy", 0.5006, 0.6171, 0.6146], ["O", 0.2892, 0.934, 0.2596], ["O", 0.2188, 0.1256, 0.4066], ["O", 0.1312, 0.0091, 0.0991], ["Dy", 0.5337, 0.7785, 0.1229], ["In", 0.1234, 0.046, 0.2773], ["O", 0.9403, 0.5632, 0.5267], ["Dy", 0.5177, 0.3858, 0.8012], ["O", 0.701, 0.6298, 0.5414], ["O", 0.0158, 0.6908, 0.1686], ["O", 0.834, 0.5111, 0.0608], ["O", 0.1734, 0.4418, 0.1609], ["O", 0.5285, 0.2077, 0.3691], ["O", 0.3593, 0.3396, 0.8932], ["In", 0.8015, 0.5176, 0.4136], ["O", 0.402, 0.8596, 0.013], ["O", 0.5385, 0.0131, 0.2076], ["O", 0.8458, 0.6853, 0.3444], ["In", 0.321, 0.7505, 0.8892], ["In", 0.6724, 0.7446, 0.4012], ["Dy", 0.2144, 0.6335, 0.1391], ["O", 0.8406, 0.6224, 0.8012], ["O", 0.149, 0.751, 0.9861], ["O", 0.4846, 0.2712, 0.6536], ["In", 0.0843, 0.9611, 0.7614], ["O", 0.4727, 0.761, 0.771], ["O", 0.2361, 0.0529, 0.6714], ["In", 0.1393, 0.1625, 0.5633]]}, "structure_after_r2scan": {"lattice_angstrom": [[11.309, 0.076, 0.002], [0.076, 11.572, -0.201], [0.002, -0.201, 11.58]], "sites_fractional": [["O", 0.3132, 0.7346, 0.5608], ["In", 0.1449, 0.7249, 0.6252], ["O", 0.6422, 0.8755, 0.981], ["O", 0.43, 0.93, 0.475], ["O", 0.3287, 0.0643, 0.9284], ["O", 0.8782, 0.7712, 0.9936], ["Dy", 0.3763, 0.9079, 0.6515], ["Dy", 0.8872, 0.9837, 0.4611], ["In", 0.034, 0.8548, 0.0695], ["Dy", 0.8185, 0.6756, 0.1477], ["Dy", 0.6485, 0.4572, 0.1008], ["Dy", 0.5136, 0.0021, 0.9156], ["Dy", 0.2455, 0.189, 0.8218], ["O", 0.9522, 0.4229, 0.2668], ["O", 0.7657, 0.0893, 0.831], ["O", 0.2863, 0.4081, 0.3995], ["Dy", 0.6578, 0.7037, 0.8554], ["O", 0.6668, 0.3654, 0.9223], ["O", 0.6128, 0.542, 0.7623], ["In", 0.7362, 0.2038, 0.9887], ["O", 0.7775, 0.3478, 0.4298], ["O", 0.7158, 0.2779, 0.1671], ["In", 0.0052, 0.6733, 0.8719], ["Dy", 0.6296, 0.2683, 0.5119], ["O", 0.5024, 0.683, 0.4233], ["O", 0.0373, 0.2062, 0.2267], ["O", 0.2309, 0.8389, 0.7619], ["O", 0.7465, 0.874, 0.5178], ["O", 0.0516, 0.141, 0.8106], ["In", 0.0004, 0.4182, 0.0828], ["In", 0.3543, 0.3742, 0.5641], ["Dy", 0.0218, 0.4272, 0.6149], ["O", 0.5613, 0.1577, 0.0113], ["In", 0.8589, 0.2588, 0.2887], ["O", 0.8245, 0.0506, 0.0682], ["O", 0.04, 0.4983, 0.9227], ["O", 0.6641, 0.547, 0.2732], ["O", 0.7505, 0.8442, 0.7564], ["Dy", 0.4032, 0.0642, 0.3583], ["O", 0.4773, 0.3894, 0.1681], ["In", 0.024, 0.7407, 0.3498], ["O", 0.2012, 0.3179, 0.6698], ["In", 0.6816, 0.9828, 0.6647], ["In", 0.1241, 0.3571, 0.3257], ["O", 0.0115, 0.8076, 0.5187], ["In", 0.812, 0.9276, 0.9167], ["O", 0.1556, 0.2644, 0.9836], ["Dy", 0.3419, 0.7785, 0.377], ["O", 0.6915, 0.8192, 0.2337], ["O", 0.5157, 0.4482, 0.497], ["Dy", 0.0179, 0.1382, 0.0069], ["O", 0.8878, 0.3435, 0.7141], ["O", 0.8019, 0.0918, 0.3326], ["In", 0.7189, 0.9957, 0.2023], ["O", 0.045, 0.2952, 0.4773], ["O", 0.3747, 0.4986, 0.7034], ["O", 0.9961, 0.9589, 0.9213], ["O", 0.1164, 0.5748, 0.7146], ["O", 0.0034, 0.7946, 0.7392], ["O", 0.9948, 0.0558, 0.6028], ["Dy", 0.4696, 0.5118, 0.3262], ["O", 0.1904, 0.675, 0.3287], ["O", 0.7537, 0.1242, 0.5859], ["O", 0.9015, 0.2892, 0.9819], ["O", 0.3455, 0.1675, 0.1797], ["O", 0.5183, 0.0081, 0.7306], ["Dy", 0.8322, 0.4478, 0.8653], ["In", 0.3139, 0.0028, 0.0954], ["Dy", 0.8568, 0.7203, 0.6216], ["In", 0.5388, 0.208, 0.1892], ["O", 0.3989, 0.6688, 0.2101], ["O", 0.6333, 0.6415, 0.0367], ["Dy", 0.3114, 0.3207, 0.0779], ["In", 0.8872, 0.1668, 0.7168], ["O", 0.319, 0.5832, 0.9596], ["Dy", 0.2283, 0.4752, 0.8345], ["O", 0.9945, 0.9229, 0.3058], ["Dy", 0.507, 0.6141, 0.6143], ["O", 0.2903, 0.9309, 0.2613], ["O", 0.2229, 0.1233, 0.4101], ["O", 0.1277, 0.0057, 0.1045], ["Dy", 0.5325, 0.7803, 0.1233], ["In", 0.1206, 0.0474, 0.2817], ["O", 0.9465, 0.564, 0.5251], ["Dy", 0.5155, 0.3866, 0.7981], ["O", 0.7018, 0.6311, 0.5392], ["O", 0.0193, 0.7022, 0.1663], ["O", 0.835, 0.5083, 0.0596], ["O", 0.1778, 0.4439, 0.1594], ["O", 0.5309, 0.2053, 0.3706], ["O", 0.3577, 0.3362, 0.8921], ["In", 0.81, 0.5183, 0.4056], ["O", 0.4005, 0.8594, 0.0111], ["O", 0.5343, 0.0084, 0.2041], ["O", 0.8478, 0.6849, 0.3415], ["In", 0.3239, 0.7465, 0.8854], ["In", 0.6721, 0.745, 0.4012], ["Dy", 0.2164, 0.6319, 0.1366], ["O", 0.8425, 0.6202, 0.7926], ["O", 0.1513, 0.7424, 0.979], ["O", 0.4884, 0.2721, 0.6483], ["In", 0.0849, 0.9601, 0.7582], ["O", 0.4785, 0.7585, 0.7703], ["O", 0.2373, 0.052, 0.6717], ["In", 0.1412, 0.1642, 0.5639]]}, "run_times": ["r²SCAN and HSE06 on the channel's crystal in our DFT code (8 atoms): 26 s on 16 vCPUs (Intel Xeon).", "melt, quench and vibrations of the glass with PET-MAD, 6 runs (105 atoms): 1,313 to 1,738 s each on 4 vCPUs (AMD EPYC, Intel Xeon).", "r²SCAN relaxation of the glass in our DFT code, 6 runs (105 atoms): 130 to 475 s each on 16 vCPUs (AMD EPYC, Intel Xeon).", "levels of the glass in our DFT code, once with HSE06 and twice with dielectric-dependent PBE0, 6 runs (105 atoms): 298 to 578 s each on 16 vCPUs (AMD EPYC, Intel Xeon).", "melt and quench of the insulator on the channel with PET-MAD, 10 runs (219 atoms): 497 to 1,605 s each on 16 vCPUs (AMD EPYC, Intel Xeon).", "r²SCAN relaxation of the stack in our DFT code, 10 runs (219 atoms): 129 to 416 s each on 16 vCPUs (AMD EPYC, Intel Xeon)."]}